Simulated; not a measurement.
{"material": "amorphous Si₇₉Al₂₁ oxynitride with 27% N", "nominal_atomic_percent": {"Al": 7.87, "N": 16.89, "O": 45.66, "Si": 29.59}, "how_its_cells_were_made": "The learned potential PET-MAD-S 1.6 cooled 6 melts of about 100 atoms (starting temperature 4100 to 4400 K) at 90 to 96 K/ps, with its pressure corrected to DFT's, to 45% of their starting temperature, and then to 300 K in a few ps. VASP, in r²SCAN+rVV10 without spin, then relaxed each glass's atoms and volume at 0 K. Springs kept the hot anions from pairing. So fast a quench leaves more disorder than a real glass has, and the composition may really crystallise or unmix.", "cell": "Number 6 of 6. One cell's values scatter about the glass's.", "atoms_in_the_cell": {"Al": 8, "N": 18, "O": 47, "Si": 31}, "structure": {"method": "A learned potential's quench, last relaxed in r²SCAN+rVV10 by our DFT code.", "cubic_cell_side_angstrom": 11.238, "positions_angstrom": {"Al": [[8.97, 2.95, 3.55], [4.64, 8.94, 3.16], [7.67, 2.58, 7.94], [2.08, 5.26, 5.89], [3.57, 3.52, 3.66], [8.31, 5.31, 6.17], [6.31, 6.77, 4.61], [6.83, 11.13, 8.69]], "N": [[3.58, 9.98, 8.31], [6.62, 10.97, 4.99], [10.72, 2.99, 4.2], [6.84, 6.36, 2.9], [8.8, 9.69, 6.51], [4.0, 6.16, 11.03], [7.54, 3.52, 2.51], [5.36, 0.5, 9.67], [3.63, 3.97, 5.71], [10.62, 1.11, 10.83], [7.86, 0.94, 7.11], [7.15, 8.14, 5.43], [6.25, 9.78, 7.62], [4.37, 3.11, 10.51], [10.61, 0.49, 5.64], [1.78, 0.03, 4.05], [5.2, 4.37, 3.8], [11.2, 9.71, 3.58]], "O": [[1.89, 4.36, 7.47], [9.17, 1.87, 1.85], [3.52, 0.46, 5.98], [4.7, 7.55, 4.41], [3.85, 1.84, 3.72], [9.01, 6.75, 6.8], [6.55, 7.63, 0.54], [5.42, 4.45, 1.27], [1.99, 7.99, 11.18], [6.43, 9.15, 2.73], [3.53, 9.29, 5.71], [4.32, 10.56, 3.53], [6.87, 0.67, 2.35], [0.22, 0.85, 2.12], [1.75, 10.1, 1.44], [1.49, 5.49, 0.78], [6.82, 2.14, 0.21], [8.53, 4.09, 7.42], [1.73, 3.38, 9.84], [1.58, 2.27, 5.86], [0.45, 5.24, 5.43], [3.36, 2.32, 8.05], [8.85, 8.19, 2.1], [1.31, 10.16, 6.47], [8.15, 0.14, 9.78], [3.72, 8.35, 1.86], [9.16, 2.45, 9.03], [9.69, 7.91, 4.56], [6.4, 2.84, 8.96], [10.7, 2.8, 6.96], [5.33, 8.15, 9.58], [9.1, 4.86, 4.66], [2.73, 0.9, 10.05], [8.66, 10.29, 3.44], [4.67, 7.55, 7.17], [8.17, 1.9, 4.64], [2.18, 4.1, 2.87], [0.16, 3.25, 1.19], [6.49, 5.3, 5.82], [11.07, 5.28, 2.83], [6.11, 2.64, 6.02], [2.55, 6.85, 5.78], [10.85, 4.63, 8.86], [6.15, 5.5, 10.22], [3.76, 9.96, 11.03], [10.23, 0.17, 8.27], [1.75, 6.04, 9.5]], "Si": [[7.09, 10.66, 3.35], [7.27, 7.73, 2.0], [7.5, 2.04, 1.66], [9.61, 0.82, 9.64], [3.84, 10.96, 9.76], [2.32, 6.43, 11.0], [4.96, 8.84, 8.16], [10.72, 4.69, 4.31], [0.93, 4.48, 1.91], [7.08, 1.29, 5.58], [10.68, 1.77, 1.06], [9.65, 9.0, 3.35], [5.76, 2.06, 10.22], [2.81, 9.11, 0.78], [7.05, 9.69, 6.14], [5.53, 6.98, 10.66], [0.95, 10.78, 2.64], [5.4, 4.03, 5.41], [3.03, 2.44, 9.68], [9.95, 3.55, 8.12], [4.91, 4.68, 11.01], [0.56, 10.6, 5.04], [3.41, 0.42, 4.29], [3.83, 7.74, 5.81], [6.35, 4.71, 2.57], [2.71, 2.96, 6.76], [11.19, 2.12, 5.55], [8.81, 8.07, 5.91], [1.23, 4.64, 8.98], [9.46, 11.22, 6.86], [2.92, 10.37, 6.75]]}}, "density": {"method": "The volume that VASP's r²SCAN+rVV10 gave after the learned potential's quench.", "known_error": "It was 4% from the measured density (root mean square) in 45 oxide glasses and dense films.", "g_per_cm3": 2.45}, "thermal_conductivity": {"method": "Calculated by the harmonic theory of Allen and Feldman, in r²SCAN+rVV10 without spin, by our plane-wave PAW DFT code. That relaxed the cell's atoms again at its volume, to 0.003 eV/Å, and found its force constants by perturbation theory, at 500 eV and Γ. They were interpolated to 4×4×4 wavevectors, with the long-ranged forces of the Born charges. A mode's diffusivity sums its couplings to the others by the heat flux, and we gave that sum's delta function a Gaussian's standard deviation of 1.5 meV, which is four spacings of the lower half of the modes. The modes have Bose–Einstein statistics, and the structure is frozen at every temperature. Anharmonicity, the long free paths of sound waves, any electrons' heat and a film's interfaces are left out.", "known_error": "It usually reads low, and it failed its check on films. For about 55 bulk oxide glasses at room temperature, it gave a median 0.8 of the measured value, and 0.65 to 1.1 for eight in ten. About a quarter of those were measured as diffusivities, which we multiplied by our own heat capacities. For 19 oxide and nitride films the median was 0.8 too, but that range was 0.5 to 1.6, and it predicted the changes between one laboratory's films no better than assuming none. In–Zn and In–Ga–Zn oxides read 0.45 to 0.75, and no oxide of Hf or Zr could be checked. Other temperatures are nearly unchecked, and the cold values can be much lower still, as Si₃N₄'s was at 100 K.", "at_300_k_w_per_m_k": 0.966, "along_x_y_and_z_at_300_k_w_per_m_k": [0.94, 1.02, 0.943], "by_temperature_w_per_m_k": {"100 K": 0.424, "150 K": 0.626, "200 K": 0.774, "250 K": 0.883, "300 K": 0.966, "400 K": 1.08, "500 K": 1.15, "600 K": 1.2}}, "dielectric_response": {"method": "Perturbation theory in r²SCAN+rVV10 by our DFT code, on a shifted 2×2×2 mesh, with the ions' part from the harmonic modes at Γ. One soft mode can dominate that part in a cell.", "known_error": "These weren't themselves checked against measurements. In 356 oxide cells both constants were a median 2% above those of a method in VASP, whose static constant erred by about 25% against measured oxides. That one was 1.6 to 1.8 times too high for five of nine films with much La or Zr, and only 0.4 to 0.6 of the four highest measured constants, those of Nb₂O₅, SrTa₂O₆, LaLuO₃ and a bismuth borate.", "electronic_dielectric_constant": 2.59, "static_dielectric_constant": 5.38, "mean_born_charges_e": {"Al": 2.64, "N": -2.07, "O": -1.75, "Si": 3.17}}, "run_times": ["r²SCAN+rVV10 relaxation, perturbation theory with a field and Allen–Feldman sums in our DFT code (104 atoms): 466 s on 16 vCPUs (AMD EPYC)."]}